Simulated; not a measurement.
{"formula": "Zr3Al", "space_group": "Pm-3m", "property": "the elastic constants, and the bulk, shear and Young's moduli", "method": {"name": "small strains, starting from the crystal as relaxed in r²SCAN+D3", "program": "our DFT code", "run_in": "r²SCAN+D3", "as_run": ["Our DFT code strained the relaxed crystal, in r²SCAN+D3."], "in_general": "The cell is strained slightly along each independent direction, its atoms are relaxed, and the elastic constants are read from the stresses, in the ground state's own method and magnetic order. The moduli are Hill's means for a dense polycrystal at 0 K. They say how a perfect crystal gives at first, and nothing of when it yields or breaks. Our DFT code, VASP or ABINIT gives the forces and stresses, and our own scripts fit the constants to them. Outside our DFT code they also relax the atoms, and they correct VASP's stress for its cutoff."}, "notes": ["Our DFT code strained the relaxed crystal, in r²SCAN+D3."], "structure": {"cell": {"a": 4.351}, "sites": [["Zr", "3c", 0, 0.5, 0.5], ["Al", "1a", 0, 0, 0]], "relaxed_in": "r²SCAN+D3", "starting_structure": "a calculated one from the Materials Project"}, "values": {"bulk_modulus_in_GPa": 105, "shear_modulus_in_GPa": 61, "Young's_modulus_in_GPa": 154}, "notes_on_the_results": {"notes": ["Elastic constants in GPa (atoms relaxed under strains of about 2%): C₁₁ = 158, C₁₂ = 79.1, C₄₄ = 82.8.", "A polycrystal, by Hill's mean: bulk modulus 105 GPa, shear modulus 61.4 GPa, Young's modulus 154 GPa, Poisson's ratio 0.26."]}, "run_times": {"this_calculation": ["Our DFT code, r²SCAN+D3 relaxation in a fixed cell for the elastic constants, 2 runs (4 atoms, 17×17×17 k-mesh, 1 step): 16 to 30 s each on 16 vCPUs (Intel Xeon)."]}}